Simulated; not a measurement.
{"formula": "La7Sn", "space_group": "Fm-3m", "property": "electric field gradients and quadrupole couplings", "method": {"name": "r²SCAN", "program": "dft", "known_error": "In our tests on 74 crystals, 83 quadrupole couplings of various elements lay typically 10% from the measured ones, and within 25% four times in five, though small ones can be far off."}, "notes": ["The gradients are for atoms at rest. Vzz is the tensor's principal value of largest size. A coupling is the size of eQVzz/h, for the isotope's tabulated quadrupole moment Q (Stone, IAEA, INDC(NDS)-0833, 2021). A site's number counts its element's sites in the structure's order.", "Spin–orbit coupling is left out, which can move the gradients at and beside Sn. In our tests it moved some heavy elements' by next to nothing, and Bi's in Bi₂Se₃ by over half."], "values": {"sites": {"La1": {"Vzz_1e21_V_per_m2": 0.0}, "La2": {"Vzz_1e21_V_per_m2": -11.3, "asymmetry": 0.07, "Vzz_axis": "along ⟨110⟩ (towards a neighbouring Sn)", "isotope": "139La", "quadrupole_coupling_size_MHz": 56.3, "highest_NQR_line_MHz": 12.0}, "Sn": {"Vzz_1e21_V_per_m2": 0.0}}}, "structure": {"cell": {"a": 10.271}, "sites": [["La", "4a", 0, 0, 0], ["La", "24d", 0, 0.25, 0.25], ["Sn", "4b", 0.5, 0.5, 0.5]], "relaxed_in": "r²SCAN", "starting_structure": "a calculated one from the Alexandria database"}, "ground_state": {"method": "r²SCAN", "program": "dft", "energy_above_hull_meV_per_atom": 56, "magnetic_order": "none"}, "run_times": {"this_property": ["r²SCAN single point with electric field gradients, 2 runs (8 atoms): 15 s (9×9×9 k-mesh) and 23 s (12×12×12 k-mesh) on 4 vCPUs (AMD EPYC)."]}}